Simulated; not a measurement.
{"series": "A free film of a compound in the phase cubic (Fm-3m) with (111) faces, 5 layers of cations thick, at +3% biaxial strain, bare", "what_changes": "the compound", "about": "These values are gathered from the members' own records, and the series may have further members that aren't given here. A pair of members is compared in the methods that have both. The methods disagree on it if two put it in opposite orders, each by more than any stated margin, and it's otherwise too close to tell if one is within that margin. Signs are counted likewise. A percentage is null where the mean size is within the margin. Agreement between methods doesn't show that they're right.", "quantities": [{"quantity": "the mean surface energy of its two faces, in J/m²", "methods_and_checks": ["Single points, in VASP unless another code is named, on r²SCAN+rVV10 structures that the learned potential PET-MAD searched, at 0 K with static nuclei. One-shot HSE06 is HSE06's energy and levels on r²SCAN+rVV10's orbitals, without self-consistency. r²SCAN+rVV10's bare surface energies, as means over Wulff shapes, against 17 measured on oxides, nearly all by calorimetry on powders: 28% off on average (our mark is 25%), and 7 are too large in size; the changes between them are 79% off (mark 50%), and 37 of 49 go the right way. This missed our marks. The measurements disagree too: monoclinic ZrO2 has 3.45 J/m² by its heat of solution (Radha et al., 2009), and 1.93 by that of adsorbing water (Drazin and Castro, 2015). r²SCAN+rVV10's shifts of the outer atoms, against 18 from diffraction on TiO2, Al2O3, MgO and ZnO: 64% off on average (our mark is 40%), and 12 are too large in size; 16 of 18 have the right sign. This missed our marks. A search with twice the effort, from another seed, found a lower form, by over 0.02 J/m², in 0 of 40 bare films that keep their phase. The largest gain was 0.00 J/m², or 0% of their mean surface energy. The records give the forms so found, but a film with no such start may have missed as much."], "members": [{"member": "HfO2", "note": "It keeps its phase only while its symmetry is held.", "r²SCAN+rVV10": 1.61, "r²SCAN": 1.364, "PBEsol": 1.303, "LDA": 1.548, "one-shot HSE06": 1.267}, {"member": "ZrO2", "note": "It keeps its phase only while its symmetry is held.", "r²SCAN+rVV10": 1.509, "r²SCAN": 1.281, "PBEsol": 1.256, "LDA": 1.492, "one-shot HSE06": 1.228}], "agreement": {"margin": 0.02, "all methods": {"on_each_member's_sign": {"agree": 2, "disagree": 0}, "on_each_pair's_order": {"agree": 1, "disagree": 0}}, "r²SCAN against r²SCAN+rVV10": {"on_each_member's_sign": {"agree": 2, "disagree": 0}, "on_each_pair's_order": {"agree": 1, "disagree": 0}, "mean_difference": -0.237, "mean_absolute_difference_as_percent_of_the_mean_size": 15.2, "mean_absolute_difference_in_changes_between_members_as_percent_of_their_mean_size": 17.8}, "PBEsol against r²SCAN+rVV10": {"on_each_member's_sign": {"agree": 2, "disagree": 0}, "on_each_pair's_order": {"agree": 1, "disagree": 0}, "mean_difference": -0.28, "mean_absolute_difference_as_percent_of_the_mean_size": 18.0, "mean_absolute_difference_in_changes_between_members_as_percent_of_their_mean_size": 53.5}, "LDA against r²SCAN+rVV10": {"on_each_member's_sign": {"agree": 2, "disagree": 0}, "on_each_pair's_order": {"agree": 1, "disagree": 0}, "mean_difference": -0.0395, "mean_absolute_difference_as_percent_of_the_mean_size": 2.5, "mean_absolute_difference_in_changes_between_members_as_percent_of_their_mean_size": 44.6}, "one-shot HSE06 against r²SCAN+rVV10": {"on_each_member's_sign": {"agree": 2, "disagree": 0}, "on_each_pair's_order": {"agree": 1, "disagree": 0}, "mean_difference": -0.312, "mean_absolute_difference_as_percent_of_the_mean_size": 20.0, "mean_absolute_difference_in_changes_between_members_as_percent_of_their_mean_size": 61.4}}}, {"quantity": "the film's energy over the compound's usual crystal, in meV per cation", "methods_and_checks": ["Single points, in VASP unless another code is named, on r²SCAN+rVV10 structures that the learned potential PET-MAD searched, at 0 K with static nuclei. One-shot HSE06 is HSE06's energy and levels on r²SCAN+rVV10's orbitals, without self-consistency. r²SCAN+rVV10's bare surface energies, as means over Wulff shapes, against 17 measured on oxides, nearly all by calorimetry on powders: 28% off on average (our mark is 25%), and 7 are too large in size; the changes between them are 79% off (mark 50%), and 37 of 49 go the right way. This missed our marks. The measurements disagree too: monoclinic ZrO2 has 3.45 J/m² by its heat of solution (Radha et al., 2009), and 1.93 by that of adsorbing water (Drazin and Castro, 2015). r²SCAN+rVV10's shifts of the outer atoms, against 18 from diffraction on TiO2, Al2O3, MgO and ZnO: 64% off on average (our mark is 40%), and 12 are too large in size; 16 of 18 have the right sign. This missed our marks. A search with twice the effort, from another seed, found a lower form, by over 0.02 J/m², in 0 of 40 bare films that keep their phase. The largest gain was 0.00 J/m², or 0% of their mean surface energy. The records give the forms so found, but a film with no such start may have missed as much."], "members": [{"member": "HfO2", "note": "It keeps its phase only while its symmetry is held.", "r²SCAN+rVV10": 729.8, "r²SCAN": 680.1, "PBEsol": 636.8, "LDA": 701.1, "one-shot HSE06": 664.4}, {"member": "ZrO2", "note": "It keeps its phase only while its symmetry is held.", "r²SCAN+rVV10": 638.6, "r²SCAN": 593.7, "PBEsol": 575.7, "LDA": 624.6, "one-shot HSE06": 600.6}], "agreement": {"margin": 3.0, "all methods": {"on_each_member's_sign": {"agree": 2, "disagree": 0}, "on_each_pair's_order": {"agree": 1, "disagree": 0}}, "r²SCAN against r²SCAN+rVV10": {"on_each_member's_sign": {"agree": 2, "disagree": 0}, "on_each_pair's_order": {"agree": 1, "disagree": 0}, "mean_difference": -47.3, "mean_absolute_difference_as_percent_of_the_mean_size": 6.9, "mean_absolute_difference_in_changes_between_members_as_percent_of_their_mean_size": 5.3}, "PBEsol against r²SCAN+rVV10": {"on_each_member's_sign": {"agree": 2, "disagree": 0}, "on_each_pair's_order": {"agree": 1, "disagree": 0}, "mean_difference": -77.9, "mean_absolute_difference_as_percent_of_the_mean_size": 11.4, "mean_absolute_difference_in_changes_between_members_as_percent_of_their_mean_size": 33.0}, "LDA against r²SCAN+rVV10": {"on_each_member's_sign": {"agree": 2, "disagree": 0}, "on_each_pair's_order": {"agree": 1, "disagree": 0}, "mean_difference": -21.3, "mean_absolute_difference_as_percent_of_the_mean_size": 3.1, "mean_absolute_difference_in_changes_between_members_as_percent_of_their_mean_size": 16.1}, "one-shot HSE06 against r²SCAN+rVV10": {"on_each_member's_sign": {"agree": 2, "disagree": 0}, "on_each_pair's_order": {"agree": 1, "disagree": 0}, "mean_difference": -51.7, "mean_absolute_difference_as_percent_of_the_mean_size": 7.6, "mean_absolute_difference_in_changes_between_members_as_percent_of_their_mean_size": 30.0}}}, {"quantity": "the film's gap, in eV", "methods_and_checks": ["Single points, in VASP unless another code is named, on r²SCAN+rVV10 structures that the learned potential PET-MAD searched, at 0 K with static nuclei. One-shot HSE06 is HSE06's energy and levels on r²SCAN+rVV10's orbitals, without self-consistency. The crystals' ionisation energies in HSE06, one-shot or self-consistent, against 9 from photoemission on oxides and GaN: 7% off on average (our mark is 10%), and 3 are too large in size; the changes between them are 71% off (mark 50%), and 24 of 27 go the right way. This missed our marks. A search with twice the effort, from another seed, found a lower form, by over 0.02 J/m², in 0 of 40 bare films that keep their phase. The largest gain was 0.00 J/m², or 0% of their mean surface energy. The records give the forms so found, but a film with no such start may have missed as much. One-shot gaps are wider than self-consistent ones by 10% in TiO2, 32% in CeO2, and within 5% of them in our other compounds that had both."], "members": [{"member": "HfO2", "note": "It keeps its phase only while its symmetry is held.", "r²SCAN+rVV10": 4.41, "one-shot HSE06": 5.59}, {"member": "ZrO2", "note": "It keeps its phase only while its symmetry is held.", "r²SCAN+rVV10": 3.94, "one-shot HSE06": 5.14}], "agreement": {"margin": 0.05, "one-shot HSE06 against r²SCAN+rVV10": {"on_each_member's_sign": {"agree": 2, "disagree": 0}, "on_each_pair's_order": {"agree": 1, "disagree": 0}, "mean_difference": 1.19, "mean_absolute_difference_as_percent_of_the_mean_size": 28.5, "mean_absolute_difference_in_changes_between_members_as_percent_of_their_mean_size": 4.3}}}, {"quantity": "the crystal's ionisation energy through the film's faces, as their mean, in eV", "methods_and_checks": ["Single points, in VASP unless another code is named, on r²SCAN+rVV10 structures that the learned potential PET-MAD searched, at 0 K with static nuclei. One-shot HSE06 is HSE06's energy and levels on r²SCAN+rVV10's orbitals, without self-consistency. The crystals' ionisation energies in HSE06, one-shot or self-consistent, against 9 from photoemission on oxides and GaN: 7% off on average (our mark is 10%), and 3 are too large in size; the changes between them are 71% off (mark 50%), and 24 of 27 go the right way. This missed our marks. A search with twice the effort, from another seed, found a lower form, by over 0.02 J/m², in 0 of 40 bare films that keep their phase. The largest gain was 0.00 J/m², or 0% of their mean surface energy. The records give the forms so found, but a film with no such start may have missed as much. One-shot gaps are wider than self-consistent ones by 10% in TiO2, 32% in CeO2, and within 5% of them in our other compounds that had both."], "members": [{"member": "HfO2", "note": "It keeps its phase only while its symmetry is held.", "r²SCAN+rVV10": 6.94, "one-shot HSE06": 7.64}, {"member": "ZrO2", "note": "It keeps its phase only while its symmetry is held.", "r²SCAN+rVV10": 6.93, "one-shot HSE06": 7.62}], "agreement": {"margin": 0.05, "one-shot HSE06 against r²SCAN+rVV10": {"on_each_member's_sign": {"agree": 2, "disagree": 0}, "on_each_pair's_order": {"agree": 0, "disagree": 0, "too_close_to_tell": 1}, "mean_difference": 0.695, "mean_absolute_difference_as_percent_of_the_mean_size": 10.0, "mean_absolute_difference_in_changes_between_members_as_percent_of_their_mean_size": null}}}, {"quantity": "the mean surface stress, in N/m", "methods_and_checks": ["Single points, in VASP unless another code is named, on r²SCAN+rVV10 structures that the learned potential PET-MAD searched, at 0 K with static nuclei. One-shot HSE06 is HSE06's energy and levels on r²SCAN+rVV10's orbitals, without self-consistency. It hasn't been checked against measurements. A search with twice the effort, from another seed, found a lower form, by over 0.02 J/m², in 0 of 40 bare films that keep their phase. The largest gain was 0.00 J/m², or 0% of their mean surface energy. The records give the forms so found, but a film with no such start may have missed as much."], "members": [{"member": "HfO2", "note": "It keeps its phase only while its symmetry is held.", "r²SCAN+rVV10": 5.87}, {"member": "ZrO2", "note": "It keeps its phase only while its symmetry is held.", "r²SCAN+rVV10": 5.26}]}]}